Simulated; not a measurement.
{"subject": "β-Ga₂O₃ with V on 1.67% of the Ga sites (6.3×10²⁰ cm⁻³)", "series": ["Dopants on 1.67% of the Ga sites of β-Ga₂O₃ (6.3×10²⁰ cm⁻³)", "V on Ga in β-Ga₂O₃"], "host": {"name": "β-Ga₂O₃", "space_group": "C2/m", "conventional_vectors_ang": {"a": [12.256, 0.0, 0.005], "b": [0.0, 3.04, 0.0], "c": [-1.389, 0.0, 5.641]}, "about": "Its lattice was relaxed beforehand in our DFT code, with r²SCAN.", "conduction_edge_at": "Γ", "valence_edge_at": "a point 0.70 Å⁻¹ from Γ"}, "cell": {"about": "One neutral dopant in a periodic cell with the undoped lattice, so the dopants form an ordered array, all of them substitutional, with no pairs, clusters or compensating defects. It doesn't show whether so much can be dissolved, or how much of it would be active in a real sample. In particular, one neutral dopant can't form a negative DX centre by taking another's electron.", "formula": "Ga59O90V", "nearest_dopants_apart_ang": 12.1, "vectors_ang": [[7.517, 7.599, -5.638], [7.517, -7.599, -5.638], [-10.868, 0.0, -5.646]]}, "structure": {"method": "r²SCAN in VASP 6.6.1 (our patched build), on a k-mesh of 3×3×3, through Γ, with our own optimiser. PBEsol first relaxed 12 starts with no symmetry in a cell of 60 atoms: the dopant on each of the 2 distinct sites, and on the best one or two, with its neighbours moved out or in, with a bond broken in either of two ways, and shaken. r²SCAN then relaxed the lowest few there, each with the symmetry that it nearly had, and the best once more with no symmetry and a bond stretched. That search was repeated in a cell of 30 atoms, where free electrons cost more, and its best form, if new, was tried too. The lowest, and up to five others that might be lower at this concentration, were then relaxed in this cell. A form with less symmetry is taken only if it's lower by about 0.03 eV. In r²SCAN, a dopant whose valence differs from the replaced atom's began with a moment, and unless one is given lost it, or was lower without it. A hybrid's own relaxation, which wasn't run, might trap a carrier that this leaves free.", "known_error": "The search can miss a lower form for a dopant with two or more spare electrons. ", "site": "Ga 4i, beside 6 O", "point_group": "m", "keeps_the_site's_symmetry": true, "dopant's_move_ang": 0.02, "bonds_ang": ["O 1.943", "O 1.984", "O 1.984", "O 2.039", "O 2.091", "O 2.091"], "moment_bohr_magnetons": 2.0, "the_replaced_atom's_bonds_ang": ["O 1.938", "O 1.945", "O 1.945", "O 2.012", "O 2.073", "O 2.073"], "atoms_near_the_dopant_ang": ["V 0.000 0.000 0.000", "O 1.911 0.000 0.349", "O -0.385 1.542 1.188", "O -0.385 -1.542 1.188", "O -1.916 0.000 -0.698", "O 0.150 -1.557 -1.389", "O 0.150 1.557 -1.389", "Ga -0.018 3.049 0.017", "Ga -0.018 -3.049 0.017", "Ga -1.740 -1.527 -2.083", "Ga -1.740 1.527 -2.083", "Ga -3.238 0.000 0.627", "Ga 0.097 1.525 2.955", "Ga 0.097 -1.525 2.955", "Ga 2.905 -1.530 0.638", "Ga 2.905 1.530 0.638", "O 1.095 0.000 3.230", "Ga 1.482 -1.526 -2.696", "Ga 1.482 1.526 -2.696", "O 2.474 0.000 -2.399", "O -1.366 0.000 -3.235", "O 1.895 3.041 0.352", "O 1.895 -3.041 0.352", "O -2.760 0.000 2.401", "O -1.911 3.045 -0.681", "O -1.911 -3.045 -0.681"]}, "lattice_strain": {"method": "r²SCAN in VASP 6.6.1 (our patched build): the doped cell's stress, less the undoped cell's and corrected for the plane waves' cutoff and the forces left on its atoms, over the host's stiffness. This is the strain that would free the cell, to first order, averaged over the dopant's orientations. It includes the free carriers' own effect. The bands below are at the undoped lattice, and the gap's further change is the undoped host's under this strain, in r²SCAN.", "known_error": "Against measured lattices, for 17 dopants in Si, Ge, diamond, GaAs, GaSb and two oxides, the median error in the strain over the dopants' density was 0.25 Å³, or 9%, with every sign right, which passed our check. In those oxides, Nb's in SrTiO₃ was 1% too large, and Sn's in In₂O₃ 37% too small. It has no layered host.", "mean_linear_strain_percent": 0.036, "by_axis_percent": {"along a": 0.021, "along b": 0.055, "normal to a and b": 0.032}, "linear_strain_over_the_dopants'_density_ang3": 0.57, "gap's_further_change_eV": -0.008}, "bands": {"method": "Each method is a self-consistent run in VASP 6.6.1 (our patched build) on the structure above, with a Gaussian smearing of 0.08 eV and no spin–orbit coupling. Our own script unfolds its orbitals by projecting them on the host's Bloch states. A doped cell's band edge is where most of the weight of the host's edge state has gone, so the dopant's own states may lie in the gap beyond it. Where the dopant splits degenerate states, an edge or valley is the mean of those that fold onto one k-point of the cell. Changes are from the same cell with no dopant, and an edge's own shift is against the mean potential at the cores of the host's atoms beyond the dopant's neighbours. A share on an atom is that of the weight within all the atoms' spheres. Carriers count as free where over half of their orbital (or 35%, if that gives a whole number of them) lies on the host's few states nearest the edge, or nearly all on its nearest dozen, and the edge itself holds some. Two filled orbitals that share one such state evenly count as one. The plane waves reach 430 eV, with the PAW files Ga_d_GW, O_GW and V_sv. The array folds host states near the conduction edge onto each other, and the dopant's self-consistent potential mixes them. The scattering potential is the root-mean-square matrix element between those that first become nearly level, about 0.92 eV from the edge and 0.56 Å⁻¹ apart, times the cell's volume. Where a second band is nearly level at the same wavevector, the mean includes the element with it too, which may be zero by symmetry. In the Born approximation the rate of scattering between them goes as its square. It isn't a mobility, and says nothing of scattering between other states. It's left out where the dopant mixes them strongly with further levels. Levels are from the doped cell's valence edge, and their ranges are over the k-points that were run. The dopant's own are the states with over a quarter of their weight on it, within the energies that were looked at.", "known_error": "Which of a dopant's carriers are bound, and its own levels, weren't checked against measurements, and one dopant in a cell can't be a mixture of charge states. Mo on 6.25% of In₂O₃'s In sites has no free electrons here in HSE06, though measured Mo-doped films have 2 to 5×10²⁰ cm⁻³. In our tests on F in ZnO and Al in Si, a cutoff of 620 eV with finer grids moved the meta-GGAs' change of gap, Fermi level and mass by at most 1%. For Al in 54 atoms of Si, a finer k-mesh moved HSE06's by 3%, 1% and under 1%. The array's shape matters. For 147 dopants in two shapes of cell, scaled to one concentration, r²SCAN's change of gap differed by a median of 0.012 eV (28% of it), and for one in ten by over 0.04 eV, or more than its own size. ", "r²SCAN, a meta-GGA": {"k_mesh": "3×3×3, through Γ", "spin": "It was started with a moment, and the array's moments are all parallel. An edge's level is the two spins' mean.", "outcome": "It gives no free carriers.", "moment_bohr_magnetons": {"cell": 2.0, "in_the_dopant's_sphere": 1.85, "in_its_neighbours'": -0.03}, "undoped_gap_eV": 2.964, "gap_change_eV": 0.052, "conduction_edge": {"shift_eV": 0.045, "weight_kept_percent": 99, "on_the_dopant_percent": 0.5, "minority_spin_over_majority_eV": 0.006}, "valence_edge": {"shift_eV": -0.006, "weight_kept_percent": 100, "on_the_dopant_percent": 0.1, "minority_spin_over_majority_eV": 0.001}, "gap_between_the_cell's_filled_and_empty_bands_at_the_k_points_run_eV": 0.732, "conduction_band_at_the_level_that_one_electron_for_each_dopant_would_reach": {"slope_over_the_undoped_band's": 0.98, "with_only_the_seven_nearest_put_down_to_the_array": 0.98, "with_the_array's_own_slowing": 0.98, "weight_kept_percent": 98, "on_the_dopant_percent": 1.2, "mostly_in_its_shell": "d", "on_the_replaced_atom_when_undoped_percent": 0.9}, "scattering_potential_for_electrons_eV_ang3": 38.0, "impurity_bands_in_the_gap": [{"spin": "majority", "mean_eV": 2.01, "range_eV": [2.01, 2.01], "filled_percent": 100, "on_the_dopant_percent": 87, "on_its_neighbours_percent": 7, "can_hold_electrons": 1}, {"spin": "majority", "mean_eV": 2.28, "range_eV": [2.28, 2.28], "filled_percent": 100, "on_the_dopant_percent": 85, "on_its_neighbours_percent": 9, "can_hold_electrons": 1}], "dopant's_own_levels": [{"shell": "d", "lies": "in the gap", "spin": "majority", "mean_eV": 2.01, "range_eV": [2.01, 2.01], "filled_percent": 100, "on_the_dopant_percent": 87}, {"shell": "d", "lies": "in the gap", "spin": "majority", "mean_eV": 2.28, "range_eV": [2.28, 2.28], "filled_percent": 100, "on_the_dopant_percent": 85}, {"shell": "d", "lies": "in the conduction band", "spin": "majority", "mean_eV": 3.44, "range_eV": [3.42, 3.48], "filled_percent": 0, "on_the_dopant_percent": 81}, {"shell": "d", "lies": "in the conduction band", "spin": "minority", "mean_eV": 4.63, "range_eV": [4.55, 4.72], "filled_percent": 0, "on_the_dopant_percent": 78}, {"shell": "d", "lies": "in the conduction band", "spin": "majority", "mean_eV": 5.65, "range_eV": [5.35, 5.97], "filled_percent": 0, "on_the_dopant_percent": 44}, {"shell": "d", "lies": "in the conduction band", "spin": "minority", "mean_eV": 5.71, "range_eV": [5.37, 6.8], "filled_percent": 0, "on_the_dopant_percent": 53}], "energies_looked_at_eV": [-1.2, 6.5], "notes": ["The cell's own gap is narrower than that between these edges, since other states lie between them."]}, "TASK, a meta-GGA made for band gaps": {"k_mesh": "3×3×3, through Γ", "spin": "It was started with a moment, and the array's moments are all parallel. An edge's level is the two spins' mean.", "outcome": "It gives no free carriers.", "moment_bohr_magnetons": {"cell": 2.0, "in_the_dopant's_sphere": 1.98, "in_its_neighbours'": -0.16}, "undoped_gap_eV": 4.06, "gap_change_eV": 0.051, "conduction_edge": {"shift_eV": 0.045, "weight_kept_percent": 99, "on_the_dopant_percent": 0.3, "minority_spin_over_majority_eV": 0.008}, "valence_edge": {"shift_eV": -0.006, "weight_kept_percent": 100, "on_the_dopant_percent": 0.0, "minority_spin_over_majority_eV": -0.003}, "gap_between_the_cell's_filled_and_empty_bands_at_the_k_points_run_eV": 0.82, "conduction_band_at_the_level_that_one_electron_for_each_dopant_would_reach": {"slope_over_the_undoped_band's": 0.98, "with_only_the_seven_nearest_put_down_to_the_array": 0.98, "with_the_array's_own_slowing": 0.98, "weight_kept_percent": 98, "on_the_dopant_percent": 0.7, "mostly_in_its_shell": "d", "on_the_replaced_atom_when_undoped_percent": 0.9}, "scattering_potential_for_electrons_eV_ang3": 39.0, "impurity_bands_in_the_gap": [{"spin": "majority", "mean_eV": 2.35, "range_eV": [2.35, 2.35], "filled_percent": 100, "on_the_dopant_percent": 88, "on_its_neighbours_percent": 7, "can_hold_electrons": 1}, {"spin": "majority", "mean_eV": 2.64, "range_eV": [2.64, 2.65], "filled_percent": 100, "on_the_dopant_percent": 86, "on_its_neighbours_percent": 9, "can_hold_electrons": 1}, {"spin": "majority", "mean_eV": 3.47, "range_eV": [3.47, 3.47], "filled_percent": 0, "on_the_dopant_percent": 89, "on_its_neighbours_percent": 8, "can_hold_electrons": 1}], "dopant's_own_levels": [{"shell": "d", "lies": "in the gap", "spin": "majority", "mean_eV": 2.35, "range_eV": [2.35, 2.35], "filled_percent": 100, "on_the_dopant_percent": 88}, {"shell": "d", "lies": "in the gap", "spin": "majority", "mean_eV": 2.64, "range_eV": [2.64, 2.65], "filled_percent": 100, "on_the_dopant_percent": 86}, {"shell": "d", "lies": "in the gap", "spin": "majority", "mean_eV": 3.47, "range_eV": [3.47, 3.47], "filled_percent": 0, "on_the_dopant_percent": 89}, {"shell": "d", "lies": "in the conduction band", "spin": "minority", "mean_eV": 5.55, "range_eV": [5.52, 5.65], "filled_percent": 0, "on_the_dopant_percent": 84}, {"shell": "d", "lies": "in the conduction band", "spin": "majority", "mean_eV": 5.67, "range_eV": [5.56, 5.77], "filled_percent": 0, "on_the_dopant_percent": 66}, {"shell": "d", "lies": "in the conduction band", "spin": "minority", "mean_eV": 6.38, "range_eV": [6.18, 6.63], "filled_percent": 0, "on_the_dopant_percent": 67}, {"shell": "d", "lies": "in the conduction band", "spin": "minority", "mean_eV": 7.2, "range_eV": [6.91, 7.54], "filled_percent": 0, "on_the_dopant_percent": 36}], "energies_looked_at_eV": [-1.2, 7.6], "notes": ["The cell's own gap is narrower than that between these edges, since other states lie between them."]}, "LAK, a meta-GGA made for gaps and bonding": {"k_mesh": "3×3×3, through Γ", "spin": "It was started with a moment, and the array's moments are all parallel. An edge's level is the two spins' mean.", "outcome": "It gives no free carriers.", "moment_bohr_magnetons": {"cell": 2.0, "in_the_dopant's_sphere": 1.85, "in_its_neighbours'": -0.02}, "undoped_gap_eV": 3.245, "gap_change_eV": 0.051, "conduction_edge": {"shift_eV": 0.045, "weight_kept_percent": 98, "on_the_dopant_percent": 0.6, "minority_spin_over_majority_eV": 0.006}, "valence_edge": {"shift_eV": -0.006, "weight_kept_percent": 100, "on_the_dopant_percent": 0.0, "minority_spin_over_majority_eV": 0.001}, "gap_between_the_cell's_filled_and_empty_bands_at_the_k_points_run_eV": 1.058, "conduction_band_at_the_level_that_one_electron_for_each_dopant_would_reach": {"slope_over_the_undoped_band's": 0.98, "with_only_the_seven_nearest_put_down_to_the_array": 0.98, "with_the_array's_own_slowing": 0.98, "weight_kept_percent": 98, "on_the_dopant_percent": 0.9, "mostly_in_its_shell": "d", "on_the_replaced_atom_when_undoped_percent": 0.9}, "scattering_potential_for_electrons_eV_ang3": 38.0, "impurity_bands_in_the_gap": [{"spin": "majority", "mean_eV": 1.95, "range_eV": [1.95, 1.95], "filled_percent": 100, "on_the_dopant_percent": 87, "on_its_neighbours_percent": 7, "can_hold_electrons": 1}, {"spin": "majority", "mean_eV": 2.23, "range_eV": [2.23, 2.24], "filled_percent": 100, "on_the_dopant_percent": 85, "on_its_neighbours_percent": 10, "can_hold_electrons": 1}], "dopant's_own_levels": [{"shell": "d", "lies": "in the gap", "spin": "majority", "mean_eV": 1.95, "range_eV": [1.95, 1.95], "filled_percent": 100, "on_the_dopant_percent": 87}, {"shell": "d", "lies": "in the gap", "spin": "majority", "mean_eV": 2.23, "range_eV": [2.23, 2.24], "filled_percent": 100, "on_the_dopant_percent": 85}, {"shell": "d", "lies": "in the conduction band", "spin": "majority", "mean_eV": 3.6, "range_eV": [3.6, 3.61], "filled_percent": 0, "on_the_dopant_percent": 88}, {"shell": "d", "lies": "in the conduction band", "spin": "minority", "mean_eV": 4.92, "range_eV": [4.82, 5.0], "filled_percent": 0, "on_the_dopant_percent": 78}, {"shell": "d", "lies": "in the conduction band", "spin": "minority", "mean_eV": 5.78, "range_eV": [5.59, 6.0], "filled_percent": 0, "on_the_dopant_percent": 62}, {"shell": "d", "lies": "in the conduction band", "spin": "majority", "mean_eV": 5.84, "range_eV": [5.57, 6.21], "filled_percent": 0, "on_the_dopant_percent": 48}, {"shell": "d", "lies": "in the conduction band", "spin": "minority", "mean_eV": 6.71, "range_eV": [6.31, 7.14], "filled_percent": 0, "on_the_dopant_percent": 30}], "energies_looked_at_eV": [-1.2, 6.8], "notes": ["The cell's own gap is narrower than that between these edges, since other states lie between them."]}, "no_result": {"HSE06": "It wasn't run in this cell."}, "agreement": "The methods agree on the number of free carriers. At the undoped lattice the gap widens in r²SCAN, TASK and LAK."}, "run_times": ["PBEsol relaxation of a doped cell in VASP, 24 runs (30 to 60 atoms): 110 to 1,999 s each on 8 vCPUs (AMD EPYC, Intel Xeon).", "r²SCAN relaxation of a doped cell in VASP, 9 runs (30 to 150 atoms): 856 to 13,363 s each on 32 vCPUs (AMD EPYC, Intel Xeon).", "r²SCAN bands of the doped cell in VASP (150 atoms): 8,161 s on 32 vCPUs (AMD EPYC).", "r²SCAN bands of the undoped cell in VASP (150 atoms): 3,555 s on 32 vCPUs (AMD EPYC).", "TASK bands of the doped cell in VASP (150 atoms): 8,173 s on 32 vCPUs (AMD EPYC).", "TASK bands of the undoped cell in VASP (150 atoms): 3,076 s on 32 vCPUs (Intel Xeon).", "LAK bands of the doped cell in VASP (150 atoms): 7,526 s on 32 vCPUs (AMD EPYC).", "LAK bands of the undoped cell in VASP (150 atoms): 3,774 s on 32 vCPUs (AMD EPYC).", "r²SCAN stress of the doped cell in VASP (150 atoms): 11,084 s on 32 vCPUs (AMD EPYC).", "r²SCAN stress of the undoped cell in VASP (150 atoms): 4,655 s on 32 vCPUs (AMD EPYC)."]}